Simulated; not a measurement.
{"fragment": "CNH2", "formula": "CH2N", "face": "Mo₃Si(110)", "about": "Part of a network of reactions for the thermal atomic layer deposition of Mo3Si on itself. The slab was cut from the crystal at rev-vdW-DF2's lattice (a = 4.891 Å), and is 6.7 Å thick, with its lowest 44% of atoms held and Si outermost. In rev-vdW-DF2 it had the lowest surface energy of 15 endings of 5 low-index faces that aren't polar, each in its smallest cell, at chemical potentials midway between those of the film's equilibria with its two neighbouring solids. In rev-vdW-DF2's tests of this slab with Cl, CO and an adatom, a finer k-mesh than the energies' moved an energy of adsorption by up to 0.008 eV (0.5%), a wider cell (where the site was the same) by 0.005 eV (0.3%), and more held layers by 0.05 eV (3.1%), where the percentages are of those energies' mean size.", "method": "Plane-wave PAW DFT. rev-vdW-DF2 made the structures and vibrations, from starts that learned potentials proposed, and r²SCAN+rVV10, optB88-vdW and RPBE are single points on those structures. optB88-vdW is close kin to rev-vdW-DF2, so their agreement shows little, and RPBE has no dispersion, so it binds large fragments too weakly. A star marks what is adsorbed. Each fragment is alone in its cell on a clean face, where a film that grows is crowded and rough. Energies are electronic, with no zero-point energy unless they say so. The slab is Mo48Si24, with its lowest 32 atoms held, in a cell of 1.35 nm² by 22.5 Å, with a dipole correction. Its k-mesh is 2×2 shifted for structures and 3×3 shifted for energies, which are extrapolated from a Gaussian smearing of 0.2 eV. Each energy had a search for lower electronic states. rev-vdW-DF2's also tested for a magnet, and the other methods have spin only where it found one. Free molecules and solids were relaxed in rev-vdW-DF2 too, in cells and meshes of their own, and each method has one cutoff for them and the slab. Atoms count as bonded within 1.22 times the sum of their covalent radii plus 0.1 Å, and hollows of different stacking aren't told apart. Wavenumbers are with the slab held still, so by the reduced mass the stretch of a bond to one of its atoms is too low, by up to about half where that atom is much the lighter.", "search": "The learned potential PET-MAD relaxed 40 starts, which were made by docking it at random sites. It then tried 16 changes to the lowest. Another learned potential relaxed 96 more starts. DFT relaxed 5 of the proposed structures.", "known_errors": ["Against 9 binding energies of H, O and small molecules on Ru, Rh and Ir, derived from measurements, the mean absolute error was 0.33 eV (29% of the mean size) in rev-vdW-DF2, 0.49 (43%) in r²SCAN+rVV10, 0.33 (29%) in optB88-vdW and 0.29 (25%) in RPBE. In rev-vdW-DF2, all of them were too strong. RPBE's error is mostly that of NH₃ and two alkanes, which it binds too weakly or not at all. In rev-vdW-DF2, 7 differences between them of over 0.2 eV (0.61 on average) were 25% off, and 100% had the right sign. So rev-vdW-DF2 missed our pass mark (0.2 eV and 25%, with differences under 50% off and 85% right in sign). Trends between faces are barely tested. No measured case had a halogen, a precursor or a large ligand, or was on Mo or a compound.", "A random 75 early fragments were searched again, about three times as hard and from another seed. In rev-vdW-DF2 that found a state over 0.1 eV lower (3% of a mean formation energy) in 6 of them, by at most 0.8 eV. The larger ones among them had had about 50 to 65 starts on PET-MAD, where later ones have 112."], "first_starts_that_became_something_else_on_PET-MAD": {"CNH* + H*": 1}, "formation_energy_eV": {"reaction": "CH4(g) + NH3(g) → CNH2* + 2.5 H2(g)", "rev-vdW-DF2": 1.47, "r²SCAN+rVV10": 1.73, "optB88-vdW": 1.49, "RPBE": 2.25, "range": "0.78 eV, 45% of their mean size (0.26 eV without RPBE)", "signs": "agree"}, "in_rev-vdW-DF2": {"bonded": "C to 2 Mo and 1 Si; N to 1 Mo", "bonds_to_the_slab_Å": {"C1–Si(s)": [1.84], "C1–Mo(s)": [2.12, 2.26], "N2–Mo(s)": [2.28]}, "own_bonds_Å": {"C1–N2": 1.41, "N2–H3": 1.02, "N2–H4": 1.03}, "bader_charge_e": -1.1, "bader_charges_e": {"C1": -0.8, "N2": -1.09, "H3": 0.4, "H4": 0.39}, "work_function_eV": {"clean": 4.7, "with_it": 4.21}, "d_band_centre_of_the_bonded_atoms_when_clean_eV": -0.28, "largest_move_of_a_slab_atom_Å": 0.2, "wavenumbers_cm-1": "215 245 387 439 520 661 780 1113 1174 1556 3313 3416", "poses_and_their_eV_above_it_on_the_structures_mesh": [["C to 2 Mo and 1 Si; N to 1 Mo", 0.0], ["C to 2 Mo and 1 Si; N to 1 Mo", 0.09], ["C to 1 Mo and 1 Si", 0.13], ["C to 2 Mo and 2 Si", 0.15], ["C to 1 Mo and 1 Si", 0.23]], "structure_Å": "C1 0.00 0.00 0.96; N2 -1.08 0.46 1.73; H3 -1.61 -0.22 2.29; H4 -0.99 1.37 2.19; Mo(s) -1.65 0.56 -0.48; Mo(s) 1.37 0.78 -0.45; Si(s) -0.04 -1.58 0.01"}, "run_times": ["a search for a fragment's poses with the learned potential PET-MAD (76 atoms): 116 s on 16 vCPUs (Intel Xeon).", "relaxations with a learned potential, and not DFT (76 atoms): 12 s on one shared H100.", "rev-vdW-DF2 relaxation of a slab, 6 runs (72 to 76 atoms): 31 to 299 s each on 16 vCPUs (AMD EPYC, Intel Xeon).", "rev-vdW-DF2 single point on a slab, with a search for lower electronic states, 3 runs (72 to 76 atoms): 19 to 299 s each on 16 vCPUs (AMD EPYC).", "r²SCAN+rVV10 single point on a slab, with a search for lower electronic states, 2 runs (72 to 76 atoms): 95 to 143 s each on 16 vCPUs (AMD EPYC).", "optB88-vdW single point on a slab, with a search for lower electronic states, 2 runs (72 to 76 atoms): 30 to 60 s each on 16 vCPUs (AMD EPYC, Intel Xeon).", "RPBE single point on a slab, with a search for lower electronic states, 2 runs (72 to 76 atoms): 36 to 39 s each on 16 vCPUs (AMD EPYC).", "rev-vdW-DF2 force constants of an adsorbate by finite differences in the DFT code (76 atoms): 273 s on 16 vCPUs (AMD EPYC)."]}